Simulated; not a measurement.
{"layers_of": "NO", "formula": "NO", "series": "Only the coverage changes.", "face": "HfSi(210)", "about": "Part of a network of reactions for the thermal atomic layer deposition of HfSi on itself. The slab was cut from the crystal at rev-vdW-DF2's lattice (a = 6.878, b = 3.778, c = 5.234 Å), and is 6.0 Å thick, with its lowest 42% of atoms held and Si outermost. In rev-vdW-DF2 it had the lowest surface energy of 39 endings of 9 low-index faces that aren't polar, each in its smallest cell, at chemical potentials midway between those of the film's equilibria with its two neighbouring solids. In rev-vdW-DF2's tests of this slab with Cl, CO and an adatom, a finer k-mesh than the energies' moved an energy of adsorption by up to 0.004 eV (0.2%), a wider cell (where the site was the same) by 0.009 eV (0.5%), and more held layers by 0.07 eV (4.1%), where the percentages are of those energies' mean size.", "method": "Plane-wave PAW DFT in our DFT code. rev-vdW-DF2 made the structures and vibrations, from starts that learned potentials proposed, and r²SCAN+rVV10, optB88-vdW and RPBE are single points on those structures. optB88-vdW is close kin to rev-vdW-DF2, so their agreement shows little. RPBE has no dispersion, so it binds large fragments too weakly, to the slab and to each other. A star marks what is adsorbed. Energies are electronic, with no zero-point energy unless they say so. PET-MAD ran with D3 dispersion. The slab is Hf24Si24, with its lowest 20 atoms held, in a cell of 1.07 nm² by 22.5 Å, with a dipole correction. Its k-mesh is 2×2 shifted for structures and 3×3 for energies, which are extrapolated from a Gaussian smearing of 0.2 eV. Each energy had a search for lower electronic states. rev-vdW-DF2's also tested for a magnet, and the other methods have spin only where it found one. Each layer is the lowest that was found with every copy whole and touching the slab, and with no atom of the slab over about 1.8 Å from its site. It has to repeat with the cell, so an order that doesn't fit is missed. Copies may not come within bonding distance, of about 1.25 single bonds, except by metal, Si or B atoms, or as bare P. Nothing here tests a layer against breaking up, or against a compound of the film.", "known_errors": ["Against 9 binding energies of H, O and small molecules on Ru, Rh and Ir, derived from measurements, the mean absolute error was 0.33 eV (29% of the mean size) in rev-vdW-DF2, 0.49 (43%) in r²SCAN+rVV10, 0.33 (29%) in optB88-vdW and 0.29 (25%) in RPBE. In rev-vdW-DF2, all of them were too strong. RPBE's error is mostly that of NH₃ and two alkanes, which it binds too weakly or not at all. In rev-vdW-DF2, 7 differences between them of over 0.2 eV (0.61 on average) were 25% off, and 100% had the right sign. So rev-vdW-DF2 missed our pass mark (0.2 eV and 25%, with differences under 50% off and 85% right in sign). Trends between faces are barely tested. No measured case had a halogen, a precursor or a large ligand, or was on Mo or a compound.", "Against the 7 densest layers seen in vacuum on Ru and Rh, the mean absolute error was 0.10 of a layer (17% of the mean size) in rev-vdW-DF2, 0.14 (23%) in r²SCAN+rVV10, 0.10 (17%) in optB88-vdW and 0.08 (14%) in RPBE. Ours end where one more molecule binds by under 30 kT, partly at assumed temperatures, and Cl's and Br's were 56% and 31% too dense in rev-vdW-DF2, though slow sticking may limit the measured ones. Against 2 measured falls of binding with coverage on Ru, the mean absolute error was 0.18 eV (41% of the mean size) in rev-vdW-DF2, 0.15 (34%) in r²SCAN+rVV10, 0.18 (40%) in optB88-vdW and 0.07 (16%) in RPBE. So rev-vdW-DF2 met our pass mark (20% in the layers, and 0.2 eV and 50% in the falls). No measured case was of a large ligand, or on Mo or a compound.", "For 42 random fragments and faces, a search twice as long from another seed differed by 0.010 eV a copy on average over 216 counts (4% of their mean change with coverage), and 0.24 at worst, where no atom of the slab had moved by over 0.8 Å. Where one had, it was 0.037 eV a copy on average over 69 counts (11% of their mean change with coverage), and 0.23 at worst.", "In 54 random cases with no spin in the narrower cells, VASP's r²SCAN+rVV10 gave the changes in a copy's mean energy with coverage within 0.011 eV of this program's on average (2.4% of their mean size), and 0.05 eV at worst."], "search": "At each count the learned potential PET-MAD began 80 to 96 relaxations, of ordered and random arrangements and of changes to the lowest. Another learned potential also ranked the lowest, with short anneals. DFT relaxed up to 4 of each count, and a lower one may exist.", "reaction": "NO(g) → NO*", "how_to_read": "A further copy's energy is the mean for those added since the row before. Structures have z from the clean slab's highest atom. Only the last listed copy vibrates, with everything else still, and it needn't be a typical one.", "clean_face_in_rev-vdW-DF2": {"sides_Å": [[11.48, 0.0], [-4.77, 9.32]], "repeats_of_its_smallest_cell": 2, "work_function_eV": 4.4, "highest_atoms_Å": "Si 4.94 3.32 -0.71; Si 2.56 7.98 -0.71; Si -0.15 2.08 -0.71; Si -2.54 6.73 -0.71; Hf 2.24 3.33 -0.88; Hf -0.15 7.99 -0.88; Hf 7.37 4.53 -0.87; Hf 4.98 9.19 -0.87; Hf 4.35 5.90 -0.44; Hf 6.74 1.24 -0.44; Hf -0.80 4.75 -0.43; Hf 1.59 0.09 -0.43; Si 1.60 5.85 -0.01; Si 3.99 1.19 -0.01; Si 6.65 7.20 0.00; Si 9.04 2.55 0.00"}, "layers": [{"copies": 1, "per_nm²": 0.9, "each_further_copy_eV": {"rev-vdW-DF2": -3.35, "r²SCAN+rVV10": -3.39, "optB88-vdW": -3.39, "RPBE": -2.52, "range": "0.87 eV, 28% of their mean size (0.04 eV without RPBE)", "signs": "agree"}, "in_rev-vdW-DF2": {"copies_by_their_bonds": {"N to 2 Hf and 1 Si; O to 1 Hf": 1}, "bonds_to_the_slab_Å": {"N–Hf": "2.14 to 2.26", "N–Si": "1.82", "O–Hf": "2.02"}, "mean_bader_charge_e": -1.82, "work_function_eV": 4.84, "largest_move_of_a_slab_atom_Å": 0.23, "the_last_copy's_wavenumbers_cm-1": "196 301 393 484 542 868", "structure_Å": "N 2.69 1.85 0.72; O 1.95 0.94 1.55"}}, {"copies": 4, "per_nm²": 3.7, "each_further_copy_eV": {"rev-vdW-DF2": -3.24, "r²SCAN+rVV10": -3.26, "optB88-vdW": -3.26, "RPBE": -2.4, "range": "0.86 eV, 28% of their mean size (0.02 eV without RPBE)", "signs": "agree"}, "mean_of_all_copies_eV": {"rev-vdW-DF2": -3.27, "r²SCAN+rVV10": -3.29, "optB88-vdW": -3.29, "RPBE": -2.43}, "in_rev-vdW-DF2": {"copies_by_their_bonds": {"N to 2 Hf and 1 Si; O to 1 Hf": 4}, "bonds_to_the_slab_Å": {"N–Hf": "2.14 to 2.23", "N–Si": "1.82", "O–Hf": "2.02"}, "to_the_nearest_other_copy_Å": "4.64", "mean_bader_charge_e": -1.77, "work_function_eV": 5.95, "largest_move_of_a_slab_atom_Å": 0.27, "the_last_copy's_wavenumbers_cm-1": "195 303 420 476 545 882", "structure_Å": "N 0.33 6.56 0.73; O -0.43 5.67 1.55; N 8.87 1.10 0.73; O 7.70 1.00 1.55; N 6.48 5.76 0.73; O 5.32 5.65 1.55; N 2.72 1.90 0.73; O 1.96 1.01 1.55"}}, {"copies": 6, "per_nm²": 5.6, "each_further_copy_eV": {"rev-vdW-DF2": -2.4, "r²SCAN+rVV10": -2.5, "optB88-vdW": -2.41, "RPBE": -1.48, "range": "1.02 eV, 46% of their mean size (0.10 eV without RPBE)", "signs": "agree"}, "mean_of_all_copies_eV": {"rev-vdW-DF2": -2.98, "r²SCAN+rVV10": -3.03, "optB88-vdW": -3.0, "RPBE": -2.11}, "in_rev-vdW-DF2": {"copies_by_their_bonds": {"N to 2 Hf and 1 Si; O to 1 Hf": 6}, "bonds_to_the_slab_Å": {"N–Hf": "2.08 to 2.22", "N–Si": "1.73 to 1.79", "O–Hf": "2.01 to 2.09"}, "to_the_nearest_other_copy_Å": "2.88 to 3.00", "mean_bader_charge_e": -1.77, "work_function_eV": 6.19, "largest_move_of_a_slab_atom_Å": 0.38, "the_last_copy's_wavenumbers_cm-1": "183 347 425 500 600 940", "structure_Å": "N 2.76 1.84 0.75; O 2.56 3.09 1.31; N 8.82 0.95 0.73; O 7.64 0.92 1.53; N 0.37 6.50 0.75; O 0.17 7.75 1.31; N -4.91 8.65 0.74; O -4.04 9.31 1.64; N 6.43 5.61 0.73; O 5.25 5.58 1.53; N -2.52 4.00 0.74; O -1.65 4.65 1.64"}}, {"copies": 7, "per_nm²": 6.5, "each_further_copy_eV": {"rev-vdW-DF2": -1.29, "r²SCAN+rVV10": -1.32, "optB88-vdW": -1.33, "RPBE": -0.16, "range": "1.17 eV, 114% of their mean size (0.04 eV without RPBE)", "signs": "agree"}, "mean_of_all_copies_eV": {"rev-vdW-DF2": -2.74, "r²SCAN+rVV10": -2.78, "optB88-vdW": -2.76, "RPBE": -1.84}, "in_rev-vdW-DF2": {"copies_by_their_bonds": {"N to 2 Hf and 1 Si; O to 1 Hf": 5, "N to 2 Hf and 1 Si; O to 1 Hf and 1 Si": 1, "N to 1 Hf and 1 Si; O to 2 Hf": 1}, "bonds_to_the_slab_Å": {"N–Hf": "2.08 to 2.25", "N–Si": "1.73 to 1.80", "O–Hf": "2.01 to 2.23", "O–Si": "1.77"}, "to_the_nearest_other_copy_Å": "2.57 to 2.88", "mean_bader_charge_e": -1.81, "work_function_eV": 6.33, "largest_move_of_a_slab_atom_Å": 0.46, "the_last_copy_is_bonded": "N to 2 Hf and 1 Si; O to 1 Hf", "the_last_copy's_wavenumbers_cm-1": "167 354 429 501 543 967", "structure_Å": "N 6.33 5.58 0.74; O 5.18 5.56 1.56; N 0.31 6.51 0.74; O 0.13 7.77 1.29; N -2.51 3.92 0.81; O -1.62 4.59 1.69; N 5.92 3.00 0.19; O 5.33 1.94 1.10; N 2.53 1.72 0.79; O 2.29 3.00 1.32; N 7.43 8.29 1.25; O 6.52 9.42 0.90; N 8.84 0.86 0.69; O 7.74 0.73 1.56"}}, {"copies": 8, "per_nm²": 7.5, "each_further_copy_eV": {"rev-vdW-DF2": -2.19, "r²SCAN+rVV10": -2.27, "optB88-vdW": -2.19, "RPBE": -1.12, "range": "1.15 eV, 59% of their mean size (0.08 eV without RPBE)", "signs": "agree"}, "mean_of_all_copies_eV": {"rev-vdW-DF2": -2.67, "r²SCAN+rVV10": -2.72, "optB88-vdW": -2.69, "RPBE": -1.75}, "in_rev-vdW-DF2": {"copies_by_their_bonds": {"N to 2 Hf and 1 Si; O to 1 Hf": 6, "N to 2 Hf and 1 Si; O to 1 Hf and 1 Si": 2}, "bonds_to_the_slab_Å": {"N–Hf": "2.07 to 2.21", "N–Si": "1.73 to 1.79", "O–Hf": "2.01 to 2.19", "O–Si": "1.78"}, "to_the_nearest_other_copy_Å": "2.66 to 2.87", "mean_bader_charge_e": -1.83, "work_function_eV": 6.3, "largest_move_of_a_slab_atom_Å": 0.51, "the_last_copy_is_bonded": "N to 2 Hf and 1 Si; O to 1 Hf and 1 Si", "the_last_copy's_wavenumbers_cm-1": "257 378 404 481 622 641", "structure_Å": "N 2.56 1.83 0.77; O 2.44 3.09 1.32; N 8.85 0.91 0.72; O 7.76 0.84 1.60; N 0.17 6.48 0.78; O 0.05 7.75 1.33; N -4.95 8.54 0.82; O -4.12 9.22 1.73; N 6.47 5.57 0.72; O 5.38 5.50 1.60; N -2.56 3.88 0.82; O -1.73 4.56 1.73; N 5.90 3.03 0.17; O 5.32 1.98 1.10; N 3.51 7.68 0.17; O 2.93 6.64 1.10"}}, {"copies": 10, "per_nm²": 9.4, "mean_of_all_copies_eV": {"rev-vdW-DF2": -2.46, "r²SCAN+rVV10": -2.51, "optB88-vdW": -2.49, "RPBE": -1.52}, "in_rev-vdW-DF2": {"copies_by_their_bonds": {"N to 2 Hf and 1 Si; O to 1 Hf": 4, "N to 2 Hf and 1 Si; O to 2 Hf": 2, "N to 2 Hf and 2 Si; O to 1 Si": 1, "N to 2 Hf and 1 Si; O to 1 Hf and 1 Si": 1, "N to 1 Hf and 1 Si": 1, "N to 2 Hf; O to 1 Hf and 1 Si": 1}, "bonds_to_the_slab_Å": {"N–Hf": "2.06 to 2.26", "N–Si": "1.70 to 2.18", "O–Hf": "1.98 to 2.26", "O–Si": "1.66 to 1.75"}, "to_the_nearest_other_copy_Å": "2.42 to 2.73", "mean_bader_charge_e": -1.77, "work_function_eV": 6.22, "moment_of_the_cell_μB": 0.4, "largest_move_of_a_slab_atom_Å": 1.44, "the_last_copy_is_bonded": "N to 2 Hf; O to 1 Hf and 1 Si", "the_last_copy's_wavenumbers_cm-1": "254 354 370 509 596 718", "structure_Å": "N -2.17 7.78 0.21; O -2.56 7.31 1.62; N 6.62 5.26 1.24; O 5.49 5.68 2.05; N 0.19 6.46 0.82; O 0.24 7.74 1.36; N 8.90 3.87 0.69; O 9.61 4.52 1.71; N 8.58 0.93 0.66; O 7.43 0.89 1.49; N 3.62 7.59 0.12; O 2.99 6.81 1.19; N -4.87 7.91 0.24; O -5.05 9.10 1.13; N 0.17 2.96 0.12; O 1.15 2.20 0.84; N 2.97 0.75 1.51; O 3.32 0.69 2.65; N 3.43 4.12 0.74; O 2.06 4.52 1.24"}}, {"copies": 11, "per_nm²": 10.3, "mean_of_all_copies_eV": {"rev-vdW-DF2": -2.35, "r²SCAN+rVV10": -2.39, "optB88-vdW": -2.39, "RPBE": -1.43}, "in_rev-vdW-DF2": {"copies_by_their_bonds": {"N to 2 Hf and 1 Si; O to 1 Hf": 3, "N to 1 Hf and 1 Si": 2, "N to 2 Hf and 1 Si; O to 2 Hf": 2, "N to 1 Hf and 2 Si; O to 2 Hf": 1, "N to 1 Hf and 1 Si; O to 2 Hf": 1, "N to 2 Hf and 2 Si; O to 1 Si": 1, "N to 2 Hf and 1 Si; O to 1 Si": 1}, "bonds_to_the_slab_Å": {"N–Hf": "2.08 to 2.30", "N–Si": "1.71 to 2.28", "O–Hf": "2.02 to 2.25", "O–Si": "1.66 to 1.68"}, "to_the_nearest_other_copy_Å": "2.50 to 2.83", "mean_bader_charge_e": -1.67, "work_function_eV": 6.25, "moment_of_the_cell_μB": 0.44, "largest_move_of_a_slab_atom_Å": 1.42, "the_last_copy_is_bonded": "N to 2 Hf and 1 Si; O to 1 Hf", "the_last_copy's_wavenumbers_cm-1": "178 367 421 485 642 989", "structure_Å": "N 2.95 7.16 0.31; O 4.17 7.60 0.94; N 5.21 1.98 1.29; O 4.88 2.50 2.33; N 6.73 7.98 0.14; O 6.44 9.11 1.09; N -2.46 3.92 0.67; O -1.70 4.54 1.68; N 0.31 6.62 0.88; O 0.28 7.93 1.33; N 6.19 5.72 1.74; O 6.24 4.45 0.92; N 0.21 3.00 0.10; O 1.24 2.33 0.83; N 2.75 0.52 1.69; O 3.36 0.43 2.69; N -2.16 7.70 0.26; O -2.60 7.22 1.61; N 3.30 4.42 0.83; O 2.51 5.02 2.03; N 8.66 0.95 0.64; O 7.70 0.94 1.67"}}, {"copies": 12, "per_nm²": 11.2, "mean_of_all_copies_eV": {"rev-vdW-DF2": -2.16, "r²SCAN+rVV10": -2.14, "optB88-vdW": -2.17, "RPBE": -1.3}, "in_rev-vdW-DF2": {"copies_by_their_bonds": {"N to 2 Hf and 1 Si; O to 2 Hf": 3, "N to 1 Hf and 1 Si": 3, "N to 1 Hf": 2, "N to 2 Hf and 1 Si; O to 1 Hf": 2, "N to 2 Hf and 1 Si; O to 1 Si": 1, "N to 2 Hf and 2 Si; O to 1 Si": 1}, "bonds_to_the_slab_Å": {"N–Hf": "2.02 to 2.33", "N–Si": "1.75 to 2.31", "O–Hf": "2.00 to 2.33", "O–Si": "1.65 to 1.67"}, "to_the_nearest_other_copy_Å": "2.22 to 2.81", "mean_bader_charge_e": -1.33, "work_function_eV": 6.21, "largest_move_of_a_slab_atom_Å": 1.31, "the_last_copy_is_bonded": "N to 1 Hf and 1 Si", "the_last_copy's_wavenumbers_cm-1": "103 178 329 379 469 1479", "structure_Å": "N 7.17 2.23 1.49; O 7.42 2.54 2.60; N 6.43 8.39 0.84; O 7.23 8.94 1.84; N 0.97 4.48 0.72; O -0.13 4.25 1.55; N 3.48 7.86 0.11; O 3.43 9.07 0.84; N 8.12 4.82 1.14; O 8.37 4.97 2.28; N 3.10 1.47 0.05; O 1.94 1.91 0.99; N 5.32 -0.04 0.74; O 4.63 0.33 2.08; N 5.52 5.86 1.59; O 6.00 6.02 2.67; N 3.91 3.82 0.54; O 4.24 3.15 1.81; N -2.12 7.62 0.29; O -1.13 6.78 0.86; N 2.76 6.31 1.52; O 2.49 6.66 2.62; N -1.51 1.54 1.07; O -1.30 1.61 2.25"}}], "denser_layers": "With 14 copies DFT's relaxations left no such layer: two copies came within bonding distance (3 starts); a copy broke up (1 start). So the last row is where the search ended, and a real layer may saturate before or after it.", "unevenness": "In rev-vdW-DF2 these counts lie above patches of a thinner and a denser layer: 7 (0.45 eV a cell). Either the copies gather into islands, or the denser layer rebuilds the face, or the cell or the search missed a lower arrangement.", "lower_structures": ["In rev-vdW-DF2, with 7 in the cell, a start in which a copy broke up ended 3.15 eV a cell lower, so that layer is at best metastable.", "In rev-vdW-DF2, with 8 in the cell, a start in which a copy broke up ended 11.44 eV a cell lower, so that layer is at best metastable.", "In rev-vdW-DF2, with 10 in the cell, a start in which a copy broke up ended 15.20 eV a cell lower, so that layer is at best metastable.", "In rev-vdW-DF2, with 11 in the cell, a start in which a copy broke up ended 29.74 eV a cell lower, so that layer is at best metastable."], "whether_the_methods_agree_on_further_copies": {"margin_eV": 0.05, "on_each_member's_sign": {"agree": 5, "disagree": 0}, "on_each_pair's_order": {"agree": 10, "disagree": 0}}, "doubts": ["Some of these results are doubtful; see the notes after them."], "notes_on_the_results": {"doubts": ["With 10, 11, 12 in the cell, atoms of the slab move by up to 1.4 Å, which the listed structures don't show. So those energies include a lifting of atoms or a rebuilding of the face, which wasn't searched for itself. They can lie several eV a cell above the lowest, so no further copy's energy is listed between such a row and the next."]}, "run_times": ["a search for a fragment's layers with the learned potential PET-MAD (80 atoms): 5,957 s on 16 vCPUs (Intel Xeon).", "anneals by molecular dynamics, and relaxations with a learned potential, and not DFT, 10 runs (50 to 78 atoms): 106 to 173 s each on one shared H100.", "relaxations with a learned potential, and not DFT, 10 runs (50 to 78 atoms): 1 to 3 s each on one shared H100.", "rev-vdW-DF2 relaxation of a slab in our DFT code, 37 runs (48 to 78 atoms): 41 to 985 s each on 16 vCPUs (AMD EPYC, Intel Xeon).", "rev-vdW-DF2 single point on a slab in our DFT code, with a search for lower electronic states, 10 runs (48 to 72 atoms): 25 to 1,304 s each on 16 vCPUs (AMD EPYC, Intel Xeon).", "r²SCAN+rVV10 single point on a slab in our DFT code, with a search for lower electronic states, 9 runs (48 to 72 atoms): 90 to 382 s each on 16 vCPUs (AMD EPYC, Intel Xeon).", "optB88-vdW single point on a slab in our DFT code, with a search for lower electronic states, 9 runs (48 to 72 atoms): 35 to 257 s each on 16 vCPUs (AMD EPYC, Intel Xeon).", "RPBE single point on a slab in our DFT code, with a search for lower electronic states, 9 runs (48 to 72 atoms): 24 to 601 s each on 16 vCPUs (AMD EPYC, Intel Xeon).", "rev-vdW-DF2 force constants of an adsorbate by finite differences in our DFT code, 8 runs (50 to 72 atoms): 145 to 543 s each on 16 vCPUs (AMD EPYC, Intel Xeon)."]}